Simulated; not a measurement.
{"formula": "Ti5NbAl4", "space_group": "P4/mmm", "property": "plasma frequency and Fermi velocity", "method": {"name": "r²SCAN", "program": "The DFT code and BoltzTraP2 26.3.1", "known_error": "In our tests on 28 metals, its plasma frequencies missed the measured ones by 13% in the median and were mostly too high, most of all in the magnets Fe and FeSn, at 1.7 and 2.6 times the measured."}, "notes": ["BoltzTraP2 interpolated the bands from 2030 irreducible k-points. The sums over the Fermi surface are at 300 K, without spin–orbit coupling. The plasma frequency is Drude's, unscreened. All electrons are taken to have one mean free path λ, which isn't calculated. Correlations that make electrons heavier are left out.", "These are the figures of the magnetic order that is given, and can change much with that order.", "The remaining notes are on the crystal's structure and ground state.", "r²SCAN can give a metal moments that are too large, or that the real one lacks, and can choose the wrong order."], "structure": {"cell": {"a": 3.333, "c": 14.852}, "sites": [["Ti", "1a", 0, 0, 0], ["Ti", "2g", 0, 0, 0.1952], ["Ti", "2g", 0, 0, 0.398], ["Nb", "1d", 0.5, 0.5, 0.5], ["Al", "2h", 0.5, 0.5, 0.0976], ["Al", "2h", 0.5, 0.5, 0.2967]], "relaxed_in": "r²SCAN", "starting_structure": "a calculated one from the Alexandria database"}, "values": {"plasma_frequency_eV": 2.99, "rms_fermi_velocity_1e5_m_per_s": 3.09, "resistivity_times_mean_free_path_1e-16_ohm_m2": 18.7, "lowest_plasma_frequency_eV": 0.99, "highest_plasma_frequency_eV": 3.6, "resistivity_times_mean_free_path_along_best_axis_1e-16_ohm_m2": 13.1, "resistivity_times_mean_free_path_along_worst_axis_1e-16_ohm_m2": 118, "spin_polarisation_of_current_percent": -2}, "ground_state": {"method": "r²SCAN", "program": "dft", "energy_above_hull_meV_per_atom": 92, "magnetic_order": "ferrimagnetic"}, "notes_on_the_results": {"notes": ["The plasma frequency is 3.60 eV in the ab plane and 0.99 along c, with a root mean square of 2.99.", "The resistivity times λ is 13.1 × 10⁻¹⁶ Ω m² in the ab plane and 118 along c, with a harmonic mean of 18.7.", "The mean plasma frequency is 2.09 eV for the majority spin and 2.14 eV for the minority spin, which add in squares. In these sums the two spins have 0.33 and 0.26 states per eV and atom, with root-mean-square velocities of 2.91 and 3.31 × 10⁵ m/s. With one relaxation time, the current's spin polarisation is 2%, in favour of the minority spin."]}, "run_times": {"this_property": ["r²SCAN single point with band energies, 11 runs (10 atoms, 512 k-points, spin-polarised): from 10 s (bands at 63 k-points) to 36 s (bands at 677 k-points) on 16 vCPUs, summing to 4.0 min.", "BoltzTraP2, band interpolation and Boltzmann transport, 5 runs (10 atoms): from 4 s (18 bands, 128 irreducible k-points) to 34 s (18 bands, 2,030 irreducible k-points) on 4 vCPUs (Intel Xeon), summing to 57 s.", "Together these used 69 vCPU-minutes."]}}